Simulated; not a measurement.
{"formula": "Zn2Sn3O8", "space_group": "C2/m", "property": "lattice thermal conductivity", "of": {"temperature_K": 300}, "method": {"name": "the phonons' Boltzmann equation with three-phonon, four-phonon and isotope scattering, and wave-like tunnelling between branches, on forces from r²SCAN", "program": "The DFT code, phono3py 4.13 and FourPhonon 1.3, with our own scripts for the force constants", "known_error": "In our test of r²SCAN near 300 K on 44 crystals that are bonded in three dimensions, it lay typically 13% above single crystals' measured values and 50% above polycrystals', and one in ten was off by a factor of 2."}, "notes": ["The crystal is taken as perfectly ordered, and any mixing of its elements on one kind of site, as in a solid solution, would usually lower the conductivity, and greatly if their masses differ widely.", "The conductivity is a mean over directions, for the perfect lattice as it is at 0 K, whether or not that survives to this temperature.", "The force constants were fitted to the forces in 108 randomly displaced supercells, with Born charges found by perturbation theory with r²SCAN.", "The strongest bonds set the cubic forces' share, which says little of a loosely held atom.", "The carriers' medians are weighted by the heat that each mode carries, and that of the free path needn't be the product of the other two. These medians follow whichever modes still carry the heat, so more scattering can raise them.", "The carriers' speed along a direction is only its part that way, and the figures that name no direction are of the mean.", "Branches are counted from the lowest at each wavevector.", "The phonons' mesh has 630 wavevectors, and a listed mode's share of the heat is that of all its equivalent wavevectors together. The modes nearest Γ also stand for the longer waves that the mesh misses, so their shares, and those of the lowest frequencies, depend on the mesh.", "Tunnelling between branches is in the conductivity, and is left out of the shares of the heat and of the medians.", "The grains' walls are taken to scatter every phonon. The values by axis within one grain have the bulk crystal's tunnelling.", "An element's sites are numbered in the order in which the structure lists them.", "Wavevectors q are in the reciprocal axes of the conventional cell.", "The values leave out spin–orbit coupling.", "The remaining notes are on the crystal's structure and ground state.", "The gap of an oxide of Zn, Cd, In or tetravalent Sn in r²SCAN is often half the real one."], "values": {"conductivity_W_per_m_K": 19, "conductivity_by_axis_W_per_m_K": {"a": 12, "b": 22, "c": 24}, "principal_conductivities_W_per_m_K": [10, 22, 24], "isotopically_pure_conductivity_W_per_m_K": 19, "conductivity_in_100_nm_grains_W_per_m_K": 7.9, "conductivity_by_axis_within_one_100_nm_grain_W_per_m_K": {"a": 4.8, "b": 9.6, "c": 10}, "frequency_below_which_heat_is_carried_in_100_nm_grains_cm-1": {"50%": 80, "90%": 197}, "percent_of_heat_by_the_lowest_three_branches_in_100_nm_grains": 64, "lattice_thermal_diffusivity_mm2_per_s": 7.3, "isochoric_heat_capacity_MJ_per_m3_K": 2.56, "heat_carriers": {"median_free_path_nm": 160, "median_speed_km_per_s": 3.2, "median_lifetime_ps": 43, "percent_of_heat_capacity_that_carries_half_the_heat": 0.59}, "heat_carriers_along_the_best_direction": {"median_speed_km_per_s": 2.8, "median_lifetime_ps": 42, "percent_of_heat_capacity_that_carries_half_the_heat": 0.37}, "heat_carriers_along_the_worst_direction": {"median_speed_km_per_s": 2.0, "median_lifetime_ps": 78, "percent_of_heat_capacity_that_carries_half_the_heat": 0.18}, "frequency_below_which_heat_is_carried_cm-1": {"50%": 57, "90%": 125}, "percent_of_heat_by_frequency_cm-1": {"0 to 40": 29, "40 to 60": 26, "60 to 80": 19, "80 to 100": 8, "100 to 120": 8, "120 to 140": 2, "140 to 160": 1, "160 to 180": 2, "180 to 200": 1, "over 200": 4}, "percent_of_heat_by_branch": {"1": 23, "2": 34, "3": 26, "4": 3, "5": 6, "6": 1, "7 to 39": 8}, "modes_that_carry_the_most_heat": [{"branch": 3, "at": "q = (0, 0, 1/9)", "equivalent_wavevectors": 2, "frequency_cm-1": 48, "speed_km_per_s": 6.5, "lifetime_ps": 120, "percent_of_heat": 4.0}, {"branch": 3, "at": "q = (0, 1/7, 0)", "equivalent_wavevectors": 2, "frequency_cm-1": 52, "speed_km_per_s": 6.8, "lifetime_ps": 72, "percent_of_heat": 2.9}, {"branch": 2, "at": "q = (0, 1/7, 0)", "equivalent_wavevectors": 2, "frequency_cm-1": 29, "speed_km_per_s": 3.9, "lifetime_ps": 200, "percent_of_heat": 2.7}, {"branch": 3, "at": "q = (0, 1/7, 1/9)", "equivalent_wavevectors": 4, "frequency_cm-1": 69, "speed_km_per_s": 6.5, "lifetime_ps": 42, "percent_of_heat": 2.5}, {"branch": 3, "at": "q = (1/5, 1/7, 0)", "equivalent_wavevectors": 4, "frequency_cm-1": 57, "speed_km_per_s": 6.0, "lifetime_ps": 47, "percent_of_heat": 2.4}, {"branch": 3, "at": "q = (1/5, 0, −1/9)", "equivalent_wavevectors": 2, "frequency_cm-1": 48, "speed_km_per_s": 6.2, "lifetime_ps": 76, "percent_of_heat": 2.4}, {"branch": 2, "at": "q = (0, 1/7, 1/9)", "equivalent_wavevectors": 4, "frequency_cm-1": 40, "speed_km_per_s": 3.6, "lifetime_ps": 130, "percent_of_heat": 2.3}, {"branch": 2, "at": "q = (0, 0, 1/9)", "equivalent_wavevectors": 2, "frequency_cm-1": 26, "speed_km_per_s": 3.7, "lifetime_ps": 220, "percent_of_heat": 2.3}], "heat_capacity_weighted_anharmonic_linewidth_percent_of_frequency": 1.2, "cubic_forces_at_classical_thermal_displacements_percent_of_harmonic": 16, "four_phonon_percent_of_heat_carrying_phonons_scattering": 5, "tunnelling_percent_of_conductivity": 1}, "structure": {"cell": {"a": 10.149, "b": 6.315, "c": 5.4, "beta": 111.95}, "sites": [["Zn", "4i", 0.3298, 0, 0.8698], ["Sn", "2a", 0, 0, 0], ["Sn", "4h", 0, 0.262, 0.5], ["O", "4i", 0.115, 0, 0.7416], ["O", "4i", 0.3823, 0, 0.2626], ["O", "8j", 0.1106, 0.2366, 0.2538]], "relaxed_in": "r²SCAN", "starting_structure": "a calculated one from the Alexandria database"}, "ground_state": {"method": "r²SCAN", "program": "dft", "energy_above_hull_meV_per_atom": 84, "magnetic_order": "none"}, "notes_on_the_results": {"notes": ["The direction of the lowest principal value lies 2° from the normal to b and c.", "The conductivity would be 5% higher without four-phonon scattering, and 1% lower in the relaxation-time approximation.", "Our own correction for the longest sound waves, which phono3py's mesh samples poorly, gives 17% of the conductivity.", "Tunnelling isn't calculated again for the mean values without four-phonon scattering, with one isotope of each element and in grains, but is held at 0.25 W/(m K).", "By the fitted force constants, the lowest optical mode at Γ is 82 cm⁻¹, with 75% of its kinetic energy on Sn (75% on Sn2) and 16% on Zn; and the lowest mode of the waves that double the cell, at the zone-boundary point q = (1, 0, 0), is 50 cm⁻¹, moving the atoms mostly along c, with 60% of its kinetic energy on Sn (39% on Sn2 and 20% on Sn1), 21% on Zn and 19% on O (12% on O3).", "A separate calculation of its harmonic spectrum, by frozen waves, found no imaginary mode at its own wavevectors."]}, "run_times": {"this_property": ["Drawing of randomly displaced supercells: 2 s on 4 vCPUs (Intel Xeon).", "r²SCAN single point, 96 runs: from 9 s (52 atoms, 9 k-points) to 26 s (65 atoms, 16 k-points) on 16 vCPUs (AMD EPYC), summing to 22 min.", "r²SCAN single point, 16 runs: from 20 s (39 atoms, 9 k-points) to 29 s (52 atoms, 2×2×2 k-mesh) on 4 vCPUs (AMD EPYC), summing to 6.5 min.", "r²SCAN DFPT permittivity and Born charges with their ground state (13 atoms, 105 k-points, further k-points of its own for the field's response): 52 s on 16 vCPUs (AMD EPYC).", "phono3py and FourPhonon, phonon Boltzmann transport with three-phonon scattering and randomly sampled four-phonon processes, after a fit of force constants to given forces (13 atoms, 630 three-phonon q-points): 5.7 min on 16 vCPUs (Intel Xeon).", "Together these used 8.0 vCPU-hours."]}}